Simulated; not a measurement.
{"formula": "C5H6N6", "space_group": "P2/c", "property": "band gap", "method": {"name": "HSE06, without phonons or spin–orbit coupling, but for the values that name the coupling", "program": "dft", "known_error": "In our tests on crystals of molecules or rare-gas atoms, HSE06's gap was 2 to 4.6 eV narrower than our G₀W₀'s and 3.8 narrower than one measured band gap, though 0.3 above one edge of absorption."}, "notes": ["Coordinates of k are in the reciprocal axes of the conventional cell."], "values": {"band_gap_eV": 6.04, "gap_type": "direct", "valence_top_at": "zone-boundary point k = (0.5, 0.5, 0)", "conduction_bottom_at": "zone-boundary point k = (0.5, 0.5, 0)", "least_direct_gap_eV": 6.04, "band_gap_with_spin_orbit_eV": 6.04}, "structure": {"cell": {"a": 12.353, "b": 4.066, "c": 16.006, "beta": 127.56}, "sites": [["C", "2e", 0, 0.0489, 0.25], ["C", "2f", 0.5, 0.7072, 0.25], ["C", "4g", 0.125, 0.4385, 0.653], ["C", "4g", 0.2107, 0.3464, 0.3005], ["C", "4g", 0.2826, 0.2184, 0.0358], ["C", "4g", 0.4645, 0.032, 0.5926], ["H", "4g", 0.0693, 0.1031, 0.8192], ["H", "4g", 0.115, 0.2937, 0.5921], ["H", "4g", 0.1935, 0.3745, 0.9883], ["H", "4g", 0.2769, 0.2648, 0.3815], ["H", "4g", 0.4251, 0.4408, 0.7482], ["H", "4g", 0.4462, 0.1382, 0.8946], ["N", "4g", 0.0229, 0.386, 0.1357], ["N", "4g", 0.0802, 0.2475, 0.2315], ["N", "4g", 0.2423, 0.454, 0.7534], ["N", "4g", 0.3124, 0.0663, 0.1204], ["N", "4g", 0.3728, 0.1651, 0.0148], ["N", "4g", 0.4297, 0.0929, 0.656]], "relaxed_in": "r²SCAN+rVV10", "starting_structure": "a measured one from the Crystallography Open Database"}, "ground_state": {"method": "r²SCAN+rVV10", "program": "dft", "energy_above_hull_meV_per_atom": 254, "band_gap_eV": 5.01, "magnetic_order": "none"}, "notes_on_the_results": {"notes": ["Spin–orbit coupling doesn't change the gap in r²SCAN on this structure, and so is taken not to change HSE06's.", "The remaining notes are on the crystal's structure and ground state.", "Its volume ends 5% smaller than in the measured structure from which it began. The calculation leaves out thermal and zero-point expansion."]}, "run_times": {"this_property": ["HSE06 single point with band energies (68 atoms, 15 k-points, bands at 8 k-points): 53 s on 16 vCPUs (Intel Xeon).", "r²SCAN single point, 2 runs (68 atoms): 7 s (18 k-points) and 37 s (60 k-points) on 16 vCPUs.", "r²SCAN single point with band energies, 2 runs (68 atoms, 18 k-points): 10 s (bands at 5 k-points) and 28 s (bands at 67 k-points) on 16 vCPUs (Intel Xeon).", "r²SCAN+SOC single point with band energies (68 atoms, 18 k-points, with a search for the band edges over many further k-points): 30 s on 16 vCPUs (Intel Xeon).", "Together these used 44 vCPU-minutes.", "Of these, the runs added for a study of the band edges with spin–orbit coupling (methods run: r²SCAN, r²SCAN+SOC) used 30 vCPU-minutes.", "A calculation may also rest on runs that weren't added for it."]}}